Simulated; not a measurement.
{"formula": "KMnClF2", "space_group": "P4/mmm", "property": "refractive index and optical absorption", "method": {"name": "r²SCAN+U by independent particles, moved to HSE06's gap, without excitons, local fields, phonons or spin–orbit coupling", "program": "dft", "known_error": "We have no test on magnets, and in our tests on 54 other crystals with direct gaps over 1.2 eV, it missed the refractive index measured below the gap by 3% on average."}, "notes": ["In a magnet one shift for all transitions is crude, and those within an ion's own shell, which colour many such crystals, are missing.", "The onsets share the error of HSE06's gap. We have no test on such salts of divalent manganese, and in our tests on ten ionic halides without moments, to which it gave 4 to 6 eV, HSE06 was 1.1 to 2.6 eV narrower than the measured band gap.", "The remaining notes are on the crystal's structure and ground state.", "In our tests on five chlorides and bromides, the gap in r²SCAN with a U was up to 1.5 eV too narrow. We have tested no fluoride, whose gap may be several eV too narrow.", "r²SCAN+U can choose the wrong magnetic order, or give one to a crystal that really has none."], "values": {"refractive_index_at_long_wavelengths": 1.57, "electronic_permittivity": 2.48, "refractive_index_at_589_nm": 1.59, "refractive_index_at_589_nm_by_polarisation": {"across c": 1.56, "along c": 1.64}, "birefringence_at_long_wavelengths": 0.069, "birefringence_at_589_nm": 0.075, "abbe_number": 55, "onset_of_direct_absorption_at_1_per_μm_eV": 6.24, "onset_above_band_gap_eV": 0.87, "onset_of_direct_absorption_at_10_per_μm_eV": 6.76, "direct_absorption_at_589_nm_per_μm": 0, "efficiency_of_an_ideal_solar_cell_0.5_μm_thick_by_direct_absorption_percent": 0.0}, "structure": {"cell": {"a": 4.244, "c": 5.086}, "sites": [["K", "1a", 0, 0, 0], ["Mn", "1d", 0.5, 0.5, 0.5], ["Cl", "1c", 0.5, 0.5, 0], ["F", "2e", 0, 0.5, 0.5]], "relaxed_in": "r²SCAN+U (U = 1.7 eV on Mn)", "starting_structure": "a calculated one from the Alexandria database"}, "ground_state": {"method": "r²SCAN+U", "program": "dft", "energy_above_hull_meV_per_atom": 65, "magnetic_order": "antiferromagnetic"}, "notes_on_the_results": {"notes": ["Every transition is moved up by 0.99 eV, which makes the least direct gap 5.47 eV, as in HSE06. The band gap in HSE06 is 5.37 eV, and without phonons nothing is absorbed between the two.", "The transition across r²SCAN+U's least direct gap is forbidden or nearly so: its Kane energy 2|p|²/m is under 0.01 eV. The first transition at that point whose mean Kane energy is 1 eV or more lies 2.02 eV higher.", "Direct absorption that is under 1 per μm, but can still matter in a thick piece, begins at the least direct gap of 5.47 eV.", "Some polarisation reaches 1 per μm at 6.08 eV, and at 6.34 eV all of them do, a spread of 0.25 eV. By axis, it is first reached at 6.34 eV across c and 6.08 eV along c.", "Up to 12 eV, the mean ε₂, smoothed by 0.1 eV, has 5 peaks, of which the lowest in energy and the most prominent are 1.4 at 7.2 eV, 1.5 at 7.8 eV, 2.2 at 8.8 eV and 3.0 at 11.3 eV."]}, "run_times": {"this_property": ["HSE06 single point with band energies (10 atoms, 3×3×3 k-mesh, bands at 5 k-points, spin-polarised): 18 s on 16 vCPUs (Intel Xeon).", "r²SCAN+U single point with independent-particle optics (10 atoms, 200 k-points, 100-point k-mesh for the optics, 92 bands, k·p interpolation between the k-points, spin-polarised): 51 s on 4 vCPUs (Intel Xeon).", "r²SCAN+U single point with independent-particle optics (10 atoms, 200 k-points, 1 k-point for the optics, 30 empty bands, spin-polarised): 32 s on 4 vCPUs (Intel Xeon).", "Together these used 10 vCPU-minutes."]}}